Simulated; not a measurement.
{"material": "amorphous SiO₂/largely crystalline HfO₂ with an oxide layer of 50% B and 50% Ca, at 10.9×10¹⁴ cations/cm²", "family": "thinner and thicker dipole layers between amorphous silica and largely crystalline hafnia", "design": {"dopant": "B", "codopant": "Ca", "share": 50, "cations": 12}, "added_cations_1e14_per_cm2": {"B": 5.44, "Ca": 5.44}, "method": "Learned potentials made this structure. NEP89 quenched the two films, and PET-MAD relaxed them, and then, with every mass set to 25 u, melted the middle of the stack at 5000 K, held it at 3200 K for 4.5 ps, cooled it to 1400 K in 9 ps and then to 100 K, and relaxed it. r²SCAN at 500 eV (PAW, Γ point, dipole correction) then relaxed it for up to 12 steps, towards 0.12 eV/Å. Atoms tagged 0 stayed where the potentials put them, and those tagged 2 moved as one body. The undoped stacks' and crystalline oxides' values were calculated beforehand in the DFT code, with the same PAW files. A threshold shift is the vacuum step of a blank, which is the same stack with a layer of HfO₂, less this stack's. The blank's layer has as many cations as this one. What HSE06 adds to the blank is taken from a blank with eight. No cell was tested for whether bonds still join the silica to the hafnia.", "check_against_measurements": "At this dose the method failed its check. With La, Al and Y, mean shifts from the blank were 0.37 V off, where predicting no shift gives 0.29, though the three came out in the measured order. From the stack with no layer, which wasn't the check's zero, they were 0.20 V off. The measured values were interpolated or scaled from other doses, and the other elements and quantities are unchecked at this one. No measured shift was compared for B. No measured shift was compared for Ca.", "limits": "There is no silicon channel, gate metal or fixed charge, and the layer was put at the interface by hand. The potentials have no explicit long-range electrostatics. PET-MAD's energies favour large dipoles more than r²SCAN's do, so it probably exaggerates differences between layers. The slab's free faces can set its gap. The melt's height is fixed by an assumed volume for each oxide, which the added thickness mostly repeats.", "note": "This is one small glass. Its step scatters from glass to glass by 0.6 to 1.2 V, depending on the layer, so only the mean of many is a prediction. A state's shares are as the DFT code divides it among the atoms, and another division would give other shares.", "zero_of_the_shifts": "The blank only adds HfO₂ to HfO₂, which should shift nothing, yet its vacuum step lies 0.41 ± 0.05 V from that of the stack with no layer, for an unknown cause. So the zero of these shifts is unsure by about that much, and those from the blank were mostly more negative than the measured ones.", "threshold_shift_of_all_cells_V": {"mean": -0.853, "standard_error": 0.074, "cells": 128, "mean_from_the_stack_with_no_layer": -0.443}, "r2SCAN": {"vacuum_step_hafnia_less_silica_eV": -1.002, "slab_gap_eV": 4.558, "highest_filled_state_shares": {"Si": 0.0, "O": 0.95, "Hf": 0.05, "Ca": 0.0, "B": 0.0}, "lowest_empty_state_shares": {"Si": 0.0, "O": 0.4, "Hf": 0.59, "Ca": 0.0, "B": 0.0}, "threshold_shift_V": -0.362, "largest_force_left_eV_per_angstrom": 0.078, "dopants": {"B": {"effective_coordination_number": 2.64, "oxygen_bond_angstrom": 1.331, "share_of_its_oxygens_on_Si": 0.29, "share_of_its_oxygens_on_Hf": 0.36}, "Ca": {"effective_coordination_number": 4.86, "oxygen_bond_angstrom": 2.327, "share_of_its_oxygens_on_Si": 0.38, "share_of_its_oxygens_on_Hf": 0.52}}, "Si_O_Si_bridges": 44, "oxygens_on_one_Si": 9, "O_O_bonds": 0}, "structure_from_the_learned_potentials": {"cell_angstrom": [10.5, 10.5, 30.0], "elements": "Si O O O O Si Si O O O Si O Si O O Si Si O Si Si O O O O O O O Si O O Si O O O O O O O Si O Si Si O O Si O Si O O O O Si O O O O Si O O O Si O O Si O O Si O O Si Si Si O O O O Hf O O Hf Hf O O O O O Hf O O O O O Hf O O O Hf O O O O O O Hf O O Hf Hf Hf O O O O O Hf O O Hf Hf Hf O O Hf O O Hf O O O O Hf Hf O O Hf O Hf O Hf Hf O Hf Hf O O Ca O B Ca Ca Ca Ca O B B O O O B O O O Ca O O O O O B B O", "tags": "111110100100100011010101010011010011110010011010100100100001111001011011112111211211121112121122212211112122121221111112222221212122112222122222111111111111111111111111111", "positions_angstrom": [[7.876, 4.957, 11.425], [6.923, 8.569, 12.473], [2.899, 9.042, 11.322], [8.81, 10.215, 12.235], [1.764, 6.394, 12.704], [1.683, 9.349, 6.104], [9.182, 6.854, 9.794], [3.358, 4.165, 8.699], [4.925, 0.256, 5.861], [8.525, 8.177, 10.466], [9.61, 0.079, 6.288], [5.833, 0.377, 8.328], [3.832, 2.609, 11.744], [0.012, 7.313, 8.98], [5.95, 8.423, 5.532], [5.747, 9.278, 8.598], [8.018, 2.201, 10.206], [2.817, 3.826, 12.23], [7.364, 8.308, 6.376], [6.262, 3.48, 13.285], [2.105, 6.207, 7.947], [9.185, 7.72, 13.157], [8.967, 1.576, 6.11], [6.674, 2.152, 14.135], [4.511, 8.769, 7.652], [5.254, 8.841, 10.097], [7.072, 8.589, 7.959], [4.584, 9.181, 6.058], [9.616, 1.624, 13.708], [0.844, 0.327, 12.25], [1.116, 0.447, 8.409], [3.943, 1.32, 12.643], [8.209, 4.13, 6.8], [3.106, 8.949, 5.38], [0.337, 4.264, 12.868], [5.308, 3.393, 12.003], [6.933, 1.259, 10.842], [9.49, 1.92, 10.96], [8.014, 2.541, 7.032], [8.266, 6.064, 8.7], [8.54, 8.659, 12.016], [0.682, 6.831, 7.575], [0.907, 7.991, 6.497], [0.457, 8.288, 11.669], [6.164, 7.144, 12.531], [1.533, 2.036, 8.394], [9.83, 1.007, 12.25], [8.243, 2.182, 8.604], [1.554, 5.106, 10.402], [2.145, 10.183, 7.416], [6.48, 2.259, 6.624], [1.34, 9.584, 11.286], [10.131, 0.107, 7.845], [10.202, 5.732, 6.919], [7.65, 4.279, 12.918], [7.892, 6.78, 6.207], [8.597, 5.654, 7.151], [3.987, 2.076, 7.434], [8.492, 9.428, 5.968], [9.253, 5.768, 11.048], [1.609, 4.888, 12.034], [3.619, 6.676, 9.937], [7.661, 3.794, 10.383], [5.31, 1.259, 7.065], [0.48, 10.253, 5.41], [3.525, 2.178, 10.171], [3.064, 2.584, 8.632], [1.172, 10.213, 9.825], [4.6, 7.459, 12.217], [2.675, 5.5, 9.267], [4.01, 7.995, 10.767], [0.36, 7.396, 13.226], [4.677, 9.522, 14.434], [5.595, 5.303, 18.947], [2.042, 9.258, 22.806], [8.962, 4.891, 18.86], [7.242, 9.156, 19.406], [8.308, 7.532, 18.62], [9.041, 9.258, 22.804], [8.442, 2.393, 15.273], [3.794, 4.186, 19.297], [3.793, 8.932, 24.618], [1.85, 0.303, 18.836], [1.073, 8.477, 14.207], [9.125, 10.228, 19.102], [2.038, 1.286, 22.604], [0.498, 4.213, 18.996], [3.82, 0.246, 20.829], [3.846, 5.668, 20.935], [5.542, 4.007, 22.804], [2.517, 6.767, 16.618], [9.042, 4.01, 22.808], [5.706, 6.625, 20.506], [0.468, 5.776, 17.378], [3.791, 1.24, 24.558], [0.29, 6.492, 24.569], [3.793, 10.371, 23.088], [5.441, 8.107, 19.249], [7.292, 6.49, 24.564], [2.043, 4.01, 22.803], [0.224, 5.31, 20.859], [5.899, 0.151, 18.895], [5.31, 2.794, 18.691], [5.533, 1.425, 20.378], [0.294, 3.68, 24.618], [7.286, 0.088, 21.011], [5.541, 7.786, 24.194], [0.291, 10.373, 23.089], [0.556, 9.307, 19.151], [7.29, 3.681, 24.62], [7.372, 7.848, 20.958], [0.291, 8.934, 24.617], [9.039, 1.287, 22.608], [3.848, 2.779, 20.762], [7.125, 3.966, 18.846], [7.278, 5.259, 20.882], [0.035, 7.797, 20.433], [9.11, 1.206, 20.508], [8.903, 6.548, 20.31], [9.041, 7.787, 24.195], [9.043, 6.538, 22.61], [3.793, 6.49, 24.566], [5.541, 2.535, 24.194], [5.539, 1.286, 22.608], [0.291, 1.24, 24.561], [2.081, 1.528, 20.406], [7.29, 8.932, 24.619], [1.298, 1.27, 16.134], [5.539, 6.534, 22.611], [10.434, 6.118, 14.348], [9.042, 2.535, 24.194], [2.041, 7.788, 24.198], [0.394, 0.098, 20.988], [7.509, 2.471, 20.101], [0.292, 5.125, 23.095], [5.543, 9.257, 22.802], [3.792, 5.124, 23.093], [7.292, 1.239, 24.565], [1.852, 6.744, 20.59], [7.292, 5.122, 23.092], [2.04, 6.538, 22.613], [2.042, 2.535, 24.19], [7.293, 10.373, 23.091], [3.791, 3.681, 24.618], [3.688, 4.59, 17.054], [10.485, 10.274, 15.078], [4.381, 0.599, 16.369], [10.307, 4.785, 14.049], [8.986, 5.706, 16.552], [5.1, 2.791, 16.431], [5.887, 0.283, 12.446], [3.149, 7.814, 14.121], [10.377, 2.92, 17.402], [1.214, 6.896, 17.183], [0.641, 2.072, 16.828], [7.377, 3.584, 16.821], [8.781, 0.776, 16.118], [0.754, 8.169, 17.431], [5.304, 5.65, 14.647], [9.626, 4.064, 14.982], [6.153, 6.534, 14.034], [2.388, 8.349, 19.679], [3.881, 9.661, 18.67], [6.714, 6.118, 11.431], [0.079, 2.574, 20.247], [2.171, 2.972, 18.888], [5.434, 4.308, 14.494], [2.146, 5.446, 19.144], [4.517, 10.351, 15.372], [3.442, 5.746, 16.45], [4.295, 6.188, 15.378]]}, "structure_after_r2SCAN": {"cell_angstrom": [10.5, 10.5, 30.0], "elements": "Si O O O O Si Si O O O Si O Si O O Si Si O Si Si O O O O O O O Si O O Si O O O O O O O Si O Si Si O O Si O Si O O O O Si O O O O Si O O O Si O O Si O O Si O O Si Si Si O O O O Hf O O Hf Hf O O O O O Hf O O O O O Hf O O O Hf O O O O O O Hf O O Hf Hf Hf O O O O O Hf O O Hf Hf Hf O O Hf O O Hf O O O O Hf Hf O O Hf O Hf O Hf Hf O Hf Hf O O Ca O B Ca Ca Ca Ca O B B O O O B O O O Ca O O O O O B B O", "tags": "111110100100100011010101010011010011110010011010100100100001111001011011112111211211121112121122212211112122121221111112222221212122112222122222111111111111111111111111111", "positions_angstrom": [[7.986, 4.938, 11.394], [7.023, 8.568, 12.442], [3.007, 9.021, 11.301], [8.935, 10.224, 12.192], [1.904, 6.37, 12.654], [1.683, 9.349, 6.104], [9.195, 6.851, 9.784], [3.358, 4.165, 8.699], [4.925, 0.256, 5.861], [8.58, 8.187, 10.454], [9.61, 0.079, 6.288], [5.833, 0.377, 8.328], [3.933, 2.595, 11.707], [0.012, 7.313, 8.98], [5.95, 8.423, 5.532], [5.747, 9.278, 8.598], [8.105, 2.188, 10.197], [2.959, 3.848, 12.166], [7.364, 8.308, 6.376], [6.416, 3.402, 13.207], [2.105, 6.207, 7.947], [9.322, 7.769, 13.133], [8.967, 1.576, 6.11], [6.819, 2.077, 14.066], [4.511, 8.769, 7.652], [5.321, 8.796, 10.096], [7.072, 8.589, 7.959], [4.584, 9.181, 6.058], [9.786, 1.696, 13.556], [0.958, 0.282, 12.216], [1.116, 0.447, 8.409], [4.02, 1.318, 12.623], [8.209, 4.13, 6.8], [3.106, 8.949, 5.38], [0.465, 4.246, 12.829], [5.429, 3.345, 11.948], [7.043, 1.259, 10.884], [9.624, 1.883, 10.832], [8.014, 2.541, 7.032], [8.266, 6.064, 8.7], [8.632, 8.675, 11.997], [0.682, 6.831, 7.575], [0.907, 7.991, 6.497], [0.577, 8.234, 11.601], [6.304, 7.123, 12.476], [1.533, 2.036, 8.394], [9.962, 1.004, 12.14], [8.243, 2.182, 8.604], [1.561, 5.084, 10.381], [2.145, 10.183, 7.416], [6.48, 2.259, 6.624], [1.45, 9.541, 11.25], [10.131, 0.107, 7.845], [10.202, 5.732, 6.919], [7.8, 4.215, 12.86], [7.892, 6.78, 6.207], [8.597, 5.654, 7.151], [3.987, 2.076, 7.434], [8.492, 9.428, 5.968], [9.343, 5.775, 11.032], [1.722, 4.871, 11.999], [3.656, 6.642, 9.941], [7.774, 3.782, 10.352], [5.31, 1.259, 7.065], [0.48, 10.253, 5.41], [3.574, 2.157, 10.147], [3.064, 2.584, 8.632], [1.228, 10.184, 9.803], [4.719, 7.386, 12.208], [2.675, 5.5, 9.267], [4.091, 7.94, 10.779], [0.493, 7.387, 13.157], [4.761, 9.443, 14.291], [5.985, 5.154, 18.722], [2.475, 9.08, 22.557], [9.347, 4.708, 18.652], [7.662, 8.994, 19.152], [8.699, 7.329, 18.344], [9.473, 9.08, 22.556], [8.662, 2.377, 15.162], [4.187, 4.026, 19.119], [4.225, 8.754, 24.37], [2.269, 0.142, 18.588], [1.258, 8.444, 14.115], [9.541, 10.057, 18.855], [2.47, 1.108, 22.356], [0.894, 4.044, 18.765], [4.248, 0.06, 20.575], [4.258, 5.512, 20.698], [5.974, 3.829, 22.556], [2.81, 6.632, 16.423], [9.475, 3.832, 22.559], [6.12, 6.47, 20.265], [0.79, 5.638, 17.209], [4.223, 1.062, 24.31], [0.723, 6.314, 24.32], [4.225, 10.193, 22.839], [5.862, 7.947, 19.005], [7.724, 6.312, 24.315], [2.475, 3.832, 22.554], [0.633, 5.142, 20.625], [6.332, -0.008, 18.644], [5.7, 2.633, 18.514], [5.952, 1.245, 20.146], [0.726, 3.502, 24.369], [7.708, -0.102, 20.76], [5.974, 7.608, 23.946], [0.723, 10.195, 22.84], [0.969, 9.158, 18.926], [7.722, 3.503, 24.371], [7.81, 7.676, 20.696], [0.723, 8.756, 24.369], [9.472, 1.109, 22.359], [4.246, 2.607, 20.563], [7.505, 3.805, 18.677], [7.682, 5.087, 20.639], [0.441, 7.625, 20.174], [9.523, 1.033, 20.267], [9.324, 6.369, 20.082], [9.473, 7.609, 23.946], [9.475, 6.36, 22.362], [4.225, 6.312, 24.318], [5.973, 2.357, 23.945], [5.971, 1.108, 22.359], [0.723, 1.062, 24.312], [2.491, 1.356, 20.166], [7.722, 8.754, 24.37], [1.68, 1.153, 15.831], [5.972, 6.356, 22.362], [10.558, 6.126, 14.268], [9.474, 2.357, 23.945], [2.473, 7.61, 23.95], [0.818, -0.08, 20.738], [7.922, 2.287, 19.891], [0.724, 4.947, 22.847], [5.975, 9.079, 22.554], [4.225, 4.946, 22.844], [7.724, 1.061, 24.316], [2.255, 6.582, 20.35], [7.724, 4.944, 22.844], [2.472, 6.36, 22.365], [2.474, 2.357, 23.942], [7.725, 10.195, 22.842], [4.224, 3.503, 24.37], [4.017, 4.466, 16.883], [10.719, 10.302, 14.803], [4.658, 0.466, 16.284], [10.452, 4.782, 14.006], [9.24, 5.83, 16.517], [5.388, 2.663, 16.272], [5.935, 0.243, 12.42], [3.277, 7.671, 14.157], [10.798, 2.764, 17.18], [1.516, 6.756, 16.991], [1.049, 1.936, 16.571], [7.628, 3.481, 16.658], [9.085, 0.759, 15.967], [1.056, 8.024, 17.203], [5.63, 5.613, 14.592], [9.815, 4.071, 14.958], [6.464, 6.478, 13.946], [2.791, 8.171, 19.413], [4.303, 9.493, 18.45], [6.817, 6.09, 11.363], [0.485, 2.398, 20.008], [2.583, 2.809, 18.675], [5.65, 4.272, 14.409], [2.538, 5.282, 18.916], [4.68, 10.244, 15.261], [3.788, 5.647, 16.331], [4.7, 6.194, 15.377]]}, "run_times": ["melt and quench of 2 cells with the learned potential PET-MAD, 64 runs (171 atoms): 2,069 to 6,524 s each on 4 vCPUs (AMD EPYC, Intel Xeon).", "r²SCAN relaxation, 128 runs (171 atoms): 123 to 849 s each on 16 vCPUs (AMD EPYC, Intel Xeon).", "HSE06 single point, 4 runs (171 atoms): 473 to 707 s each on 16 vCPUs (AMD EPYC)."]}